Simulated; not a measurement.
{"formula": "KSrPuF6", "space_group": "P-31c", "property": "relaxed structure and formation energy", "method": {"name": "r²SCAN", "program": "dft", "known_error": "On compounds of Pa to Cm in our tests, with or without rVV10, it missed over 50 measured formation enthalpies by 0.07 to 0.08 eV per atom and 147 volumes by 2.2% on average."}, "notes": ["A learned potential took the relaxation's first steps, and DFT finished it. No distortion of lower symmetry was looked for, except any that an order of spins or orbitals brings, so the crystal may be unstable against one.", "The values with spin–orbit coupling rest on a further run, with no atom moved and the spins started along c. All the others leave it out. With Pa to Cm we haven't tested the coupling's effect on the formation energy against measurement, and it can differ much between functionals and between programs.", "The hull is built from a list of measured and predicted phases of these elements, in the same method. Most of those were relaxed by a learned potential and then loosely by DFT, which in a few left the potential's cell as it was.", "In our tests the cohesive energies of Th to Cm missed by up to 1 eV per atom.", "The density takes Pu's mass number as 244.", "The formation energy is relative to bcc K, fcc Sr (ferromagnetic in r²SCAN, unlike the real metal; the moments lower that metal by about 8 meV per Sr atom), distorted δ-Pu (not its usual form, antiferromagnetic in r²SCAN, unlike the real metal) and F₂ molecules.", "Our list of phases has no other structure of this formula, so none was compared.", "A partly filled 5f shell has several states in r²SCAN, and a calculation can end in one that is up to 0.1 eV per atom above the lowest, with another gap and another ranking of the magnetic orders.", "The moments on plutonium are the spins alone, without the orbital moment, which opposes the spin and is usually as large or larger. The real moments on plutonium, and their order, may be quite different, or they may vanish. With five 5f electrons plutonium's real moment is about 1 μB at most, and with six it is zero, so a larger spin here doesn't mean a larger real moment.", "Plutonium has no stable isotope, so this crystal is radioactive.", "With spin–orbit coupling a gap in r²SCAN is usually too narrow, so it needn't be nearer the real one than the gap without.", "r²SCAN can choose the wrong magnetic order, or give one to a crystal that really has none."], "caution": "Some of these results are doubtful; see the notes after them.", "values": {"formation_energy_eV_per_atom": -3.795, "energy_above_hull_meV_per_atom": 154, "cohesive_energy_eV_per_atom": 5.03, "band_gap_eV": 1.26, "gap_is_direct": true, "least_direct_gap_eV": 1.26, "density_g_per_cm3": 4.56, "volume_Å3_per_atom": 19.61, "magnetic_order": "ferromagnetic", "kind_of_order_is_decided_in_this_method": false, "net_moment_μB_per_formula_unit": 5.0, "formation_energy_with_spin_orbit_eV_per_atom": -3.782, "band_gap_with_spin_orbit_eV": 1.16, "dimensions_of_bonding": 3, "is_polar": false, "nearest_neighbours_Å": {"Pu–F": 2.3, "Sr–F": 2.43, "K–F": 2.68}, "neighbours": {"K": "6 F at 2.68 Å [KF₆ octahedron, angles 82 to 98°]", "Sr": "6 F at 2.43 Å [SrF₆ octahedron, angles 72 to 101°]", "Pu": "6 F at 2.30 Å [PuF₆ octahedron, angles 77 to 99°]", "F": "1 Pu at 2.30 Å, 1 Sr at 2.43 Å and 1 K at 2.68 Å"}, "shortest_distances_of_other_pairs_Å": {"Sr–Pu": 3.76}, "lowest_mixture_of_other_formulas": [{"formula": "KPuF4", "space_group": "Pnma", "share_of_atoms": 0.667, "formation_energy_eV_per_atom": -3.803, "structure_is_by_analogy": true}, {"formula": "SrF2", "space_group": "Fm-3m", "share_of_atoms": 0.333, "formation_energy_eV_per_atom": -4.24, "structure_is_from": "the Materials Project"}], "energy_above_that_mixture_meV_per_atom": 154}, "structure": {"cell": {"a": 6.514, "c": 9.605}, "sites": [["K", "2b", 0, 0, 0], ["Sr", "2c", "1/3", "2/3", 0.25], ["Pu", "2d", "2/3", "1/3", 0.25], ["F", "12i", 0.0143, 0.3675, 0.6355]], "relaxed_in": "r²SCAN", "before_relaxation": {"source": "a calculated one from the Alexandria database", "space_group": "P-31c", "cell": {"a": 6.543, "c": 9.925}, "sites": [["K", "2b", 0, 0, 0], ["Sr", "2c", "1/3", "2/3", 0.25], ["Pu", "2d", "2/3", "1/3", 0.25], ["F", "12i", 0.016, 0.3696, 0.6374]]}}, "notes_on_the_results": {"notes": ["The lowest orders that were compared lie within 1 meV per magnetic atom of each other, so in this method the crystal would order only below about 10 K, if at all, unless other pairs of spins couple more strongly.", "Through its 6 F, Sr shares edges with 3 Pu. Through its 6 F, Pu shares edges with 3 Sr. That count leaves out K.", "The magnetic order is undecided, since the lowest states are too close to rank with confidence.", "A distortion to a lower symmetry strains the crystal by up to 0.5% and shifts atoms by up to 0.02 Å, which is averaged out in the structure that is given. Before that averaging, Pu has 6 F (4 at 2.29 and 2 at 2.32 Å).", "The band gap is direct, at Γ. Both edges of the gap belong to the majority spin. The valence bands are as high at M, to within 0.01 eV. r²SCAN puts the filled 5f levels of plutonium too high and the empty ones too low, so the real gap may be much wider than r²SCAN's, as it was by 1.5 to 2 eV in our tests of three dioxides."]}, "run_times": {"relaxation_and_ground_state": ["The learned potential PET-OMat, first guess at the structure, which DFT may not use (18 atoms): 10 s on 4 vCPUs (Intel Xeon).", "r²SCAN single point, 4 runs (18 atoms, spin-polarised): from 18 s (75 k-points, light settings) to 53 s (24 k-points) on 4 vCPUs, summing to 2.4 min.", "r²SCAN single point, 20 runs (spin-polarised): from 8 s (18 atoms, 100 k-points, light settings) to 2.8 min (36 atoms, 32 k-points, light settings) on 16 vCPUs, summing to 18 min.", "r²SCAN relaxation, 3 runs (spin-polarised): from 58 s (18 atoms, 24 k-points, 10 steps) to 2.4 min (36 atoms, 12 k-points, 7 steps) on 16 vCPUs, summing to 4.9 min.", "r²SCAN single point with band energies, 3 runs (18 atoms, spin-polarised): from 13 s (18 k-points, bands at 17 k-points) to 46 s (120 k-points, bands at 71 k-points) on 16 vCPUs (AMD EPYC), summing to 90 s.", "r²SCAN+SOC single point with band energies, 2 runs (18 atoms, 18 k-points): 78 s (bands at 17 k-points) and 16 min (with a search for the band edges over many further k-points) on 16 vCPUs.", "Together these used 11 vCPU-hours."]}}